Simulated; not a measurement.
{"formula": "Mn2Fe3Sb(PO4)6", "space_group": "R3", "property": "band gap and magnetic moments under pressure", "method": {"name": "r²SCAN+U (U = 1.7 eV on Mn and 2.5 eV on Fe), from cells of slightly less and more volume with the shape and atoms relaxed, at 0 K", "program": "dft", "known_error": "In our tests of r²SCAN on nine mostly stiff crystals without moments, the gap's dE/d ln V was on average 1.0 eV from the measured one and its dE/dP 7 meV per GPa, though a soft crystal's error per GPa can be many times that, and those tests say nothing of a magnet's slopes."}, "notes": ["The slopes leave out spin–orbit coupling, which can change them.", "The remaining notes are on the crystal's structure and ground state.", "In our tests on oxides, the gap in r²SCAN with a U missed measured ones by 0.5 eV on average, and was about as often too wide as too narrow.", "r²SCAN+U can choose the wrong magnetic order, or give one to a crystal that really has none."], "caution": "Some of these results are doubtful; see the notes after them.", "values": {"gap_slope_with_pressure_meV_per_GPa": null, "gap_slope_with_log_volume_eV": null, "least_direct_gap_slope_with_log_volume_eV": null, "log_moment_slope_with_log_volume": 0.07, "hydrostatic_bulk_modulus_GPa": 138}, "structure": {"cell": {"a": 8.589, "c": 21.082}, "sites": [["Mn", "3a", 0, 0, -0.0009], ["Mn", "3a", 0, 0, 0.4931], ["Fe", "3a", 0, 0, 0.1396], ["Fe", "3a", 0, 0, 0.3478], ["Fe", "3a", 0, 0, 0.6377], ["Sb", "3a", 0, 0, 0.8493], ["P", "9b", 0.0024, 0.7088, 0.2426], ["P", "9b", 0.0394, 0.3701, 0.4085], ["O", "9b", 0.0175, 0.8381, 0.9135], ["O", "9b", 0.0183, 0.1833, 0.4157], ["O", "9b", 0.1393, 0.4687, 0.471], ["O", "9b", 0.1391, 0.672, 0.8492], ["O", "9b", 0.1392, 0.6745, 0.9696], ["O", "9b", 0.1442, 0.4702, 0.3507], ["O", "9b", 0.1647, 0.6811, 0.2379], ["O", "9b", 0.1689, 0.4788, 0.7387]], "relaxed_in": "r²SCAN+U (U = 1.7 eV on Mn and 2.5 eV on Fe)", "starting_structure": "a calculated one from the Materials Project"}, "ground_state": {"method": "r²SCAN+U", "program": "dft", "energy_above_hull_meV_per_atom": 9, "band_gap_eV": 2.45, "band_gap_with_spin_orbit_eV": 2.43, "magnetic_order": "ferrimagnetic"}, "notes_on_the_results": {"notes": ["With 2% less and more volume (steps of 0.02 in ln V), and the shape and atoms relaxed, in the same magnetic order, the pressure changes by +2.88 and −2.62 GPa, which is a bulk modulus of 138 GPa. Each 1% of volume changes a by 0.29% and c by 0.43%.", "The r²SCAN+U gap changes by −51 meV when squeezed and by +36 meV when stretched. Those make no single slope. The squeezed side alone gives a dE/d ln V of 2.53 eV and the stretched side 1.78, and neither counts as a result.", "The least direct gap changes by −55 meV when squeezed and by +42 meV when stretched. Those make no single slope. The squeezed side alone gives a dE/d ln V of 2.77 eV and the stretched side 2.08, and neither counts as a result.", "The integral of the spin density's size, which is 0.68 μB per atom, changes by −0.15% when squeezed and by +0.14% when stretched, so d ln m/d ln V is 0.07. The net moment doesn't change."]}, "run_times": {"this_property": ["r²SCAN+U relaxation in a fixed cell, 5 runs (36 atoms, 98 k-points, spin-polarised): from 73 s (4 steps) to 1.8 min (6 steps) on 16 vCPUs (AMD EPYC), summing to 7.3 min.", "r²SCAN+U single point with band energies, 3 runs (36 atoms, 98 k-points, bands at 32 k-points, spin-polarised): 45 to 51 s each on 16 vCPUs (AMD EPYC), summing to 2.4 min.", "Together these used 2.6 vCPU-hours."]}}